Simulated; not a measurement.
{"formula": "Ti5Ir4Zn", "space_group": "P4/mmm", "property": "electric field gradients and quadrupole couplings", "method": {"name": "r²SCAN", "program": "dft", "known_error": "These runs use's own PAW data, which differ from the ground state's."}, "notes": ["The gradients are for atoms at rest. Vzz is the tensor's principal value of largest size. A coupling is the size of eQVzz/h, for the isotope's tabulated quadrupole moment Q (Stone, IAEA, INDC(NDS)-0833, 2021). A site's number counts its element's sites in the structure's order.", "Spin–orbit coupling is left out, which can move the gradients at and beside Ir. In our tests it moved some heavy elements' by next to nothing, and Bi's in Bi₂Se₃ by over half."], "caution": "Some of these results are doubtful; see the notes after them.", "structure": {"cell": {"a": 3.184, "c": 14.773}, "sites": [["Ti", "1a", 0, 0, 0], ["Ti", "2g", 0, 0, 0.1983], ["Ti", "2g", 0, 0, 0.3974], ["Ir", "2h", 0.5, 0.5, 0.0993], ["Ir", "2h", 0.5, 0.5, 0.2988], ["Zn", "1d", 0.5, 0.5, 0.5]], "relaxed_in": "r²SCAN", "starting_structure": "a calculated one from the Alexandria database"}, "values": {"sites": {"Ti1": {"Vzz_1e21_V_per_m2": 0.34, "asymmetry": 0.0, "isotope": "49Ti", "quadrupole_coupling_size_MHz": 2.02, "highest_NQR_line_MHz": 0.432}, "Ti2": {"Vzz_1e21_V_per_m2": 0.18, "asymmetry": 0.0, "isotope": "49Ti", "quadrupole_coupling_size_MHz": 1.09, "highest_NQR_line_MHz": 0.234}, "Ti3": {"Vzz_1e21_V_per_m2": -0.75, "asymmetry": 0.0, "isotope": "49Ti", "quadrupole_coupling_size_MHz": 4.45, "highest_NQR_line_MHz": 0.954}, "Ir1": {"Vzz_1e21_V_per_m2": -12.7, "asymmetry": 0.0, "Vzz_axis": "along c (towards a neighbouring Ir)", "isotope": "191Ir", "quadrupole_coupling_size_MHz": 250, "highest_NQR_line_MHz": 125}, "Ir2": {"Vzz_1e21_V_per_m2": -15.6, "asymmetry": 0.0, "Vzz_axis": "along c (along its bonds to Ir and Zn)", "isotope": "191Ir", "quadrupole_coupling_size_MHz": 308, "highest_NQR_line_MHz": 154}, "Zn": {"Vzz_1e21_V_per_m2": 0.97, "asymmetry": 0.0, "isotope": "67Zn", "quadrupole_coupling_size_MHz": 2.86, "highest_NQR_line_MHz": 0.857}}}, "ground_state": {"method": "r²SCAN", "program": "dft", "energy_above_hull_meV_per_atom": 80, "magnetic_order": "none"}, "notes_on_the_results": {"notes": ["By Löwdin's projections in the DFT code, Ir1's d orbitals hold 8.02 electrons, and dxy + dx²−y² − (dxz + dyz)/2 − dz² is +0.06, with z along the axis of Vzz; Ir2's d orbitals hold 8.03 electrons, and dxy + dx²−y² − (dxz + dyz)/2 − dz² is +0.02, with z along the axis of Vzz. These counts move charge from anions to cations, so they compare only between sites with like neighbours, and to about 0.03 electron. A positive imbalance makes Vzz more positive, but uneven p orbitals, which aren't counted, often outweigh it.", "The gradient at Ir1 and Ir2 is less sure than the known error says.", "At Ti1, Ti2, Ti3 and Zn, a coarser mesh of k-points may change the gradient by up to a quarter, or by 0.04 × 10²¹ V/m² where it is small."]}, "run_times": {"this_property": ["r²SCAN single point with electric field gradients (10 atoms, 2,592 k-points): 54 s on 4 vCPUs (Intel Xeon).", "r²SCAN single point with electric field gradients on a coarser k-mesh as a check (10 atoms, 1,176 k-points): 55 s on 4 vCPUs (Intel Xeon).", "r²SCAN single point (10 atoms, 576 k-points): 33 s on 4 vCPUs (AMD EPYC).", "Together these used 9.5 vCPU-minutes."]}}